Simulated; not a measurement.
{"material": "amorphous SiO₂/largely crystalline HfO₂ with an oxide layer of 75% Yb and 25% Mg", "family": "dipole layers between amorphous silica and largely crystalline hafnia", "design": {"dopant": "Mg", "codopant": "Yb", "share": 75}, "added_cations_1e14_per_cm2": {"Mg": 1.81, "Yb": 5.44}, "method": "Learned potentials made this structure. NEP89 quenched the two films, and PET-MAD relaxed them, and then, with every mass set to 25 u, melted the middle of the stack at 5000 K, held it at 3200 K for 4.5 ps, cooled it to 1400 K in 9 ps and then to 100 K, and relaxed it. r²SCAN in VASP at 420 eV (PAW, Γ point, dipole correction) then relaxed it for up to 12 steps, towards 0.12 eV/Å. Atoms tagged 0 stayed where the potentials put them, and those tagged 2 moved as one body. A threshold shift is the vacuum step of a blank, which is the same stack with a layer of HfO₂, less this stack's. The learned potential is poor for open 4f shells, so it melted Lu in place of Yb, and only the DFT relaxation tells the two apart. There Yb is trivalent, with its 4f electrons held in the core, so their levels are left out of the gap. Our DFT code has no PAW file of Eu, Gd or Yb with 4f in the core, so VASP calculated these cells. The undoped ones are our DFT code's.", "check_against_measurements": "This method missed its check: for six elements, differences between mean shifts were 0.32 V off, where 0.25 was allowed and predicting no change gives 0.44. That supports a large change's direction, and not its size. The other quantities are unchecked. No measured shift was compared for Yb.", "limits": "There is no silicon channel, gate metal or fixed charge, and the layer was put at the interface by hand. The potentials have no explicit long-range electrostatics. PET-MAD's energies favour large dipoles more than r²SCAN's do, so it probably exaggerates differences between layers. The slab's free faces can set its gap. The melt's height is fixed by an assumed volume for each oxide, which the added thickness mostly repeats.", "note": "This is one small glass. Its step scatters from glass to glass by 0.6 to 1.2 V, depending on the layer, so only the mean of many is a prediction. A state's shares are of its weight inside VASP's PAW spheres, and another division would give other shares.", "zero_of_the_shifts": "The blank only adds HfO₂ to HfO₂, which should shift nothing, yet its vacuum step lies 0.26 ± 0.05 V from that of the stack with no layer, for an unknown cause. So the zero of these shifts is unsure by about that much, and those from the blank were mostly more negative than the measured ones.", "threshold_shift_of_all_cells_V": {"mean": -0.277, "standard_error": 0.067, "cells": 126, "mean_from_the_stack_with_no_layer": -0.003}, "r2SCAN": {"vacuum_step_hafnia_less_silica_eV": -1.402, "slab_gap_eV": 4.131, "highest_filled_state_shares": {"Si": 0.01, "O": 0.87, "Hf": 0.01, "Yb": 0.12, "Mg": 0.0}, "lowest_empty_state_shares": {"Si": 0.04, "O": 0.14, "Hf": 0.73, "Yb": 0.09, "Mg": 0.0}, "threshold_shift_V": 0.781, "largest_force_left_eV_per_angstrom": 0.082, "dopants": {"Mg": {"effective_coordination_number": 4.63, "oxygen_bond_angstrom": 2.04, "share_of_its_oxygens_on_Si": 0.4, "share_of_its_oxygens_on_Hf": 0.9}, "Yb": {"effective_coordination_number": 5.61, "oxygen_bond_angstrom": 2.229, "share_of_its_oxygens_on_Si": 0.37, "share_of_its_oxygens_on_Hf": 0.7}}, "Si_O_Si_bridges": 38, "oxygens_on_one_Si": 20, "O_O_bonds": 0}, "structure_from_the_learned_potentials": {"cell_angstrom": [10.5, 10.5, 29.0], "elements": "Si O O Si Si O O O O Si O O O Si O Si O Si O O O O Si O Si Si Si Si O O Si O O O Si Si Si Si O O O O Si O O O Si O O O O O O O O Si O O O O O O O O O Si O Si O Si O Si O O O Hf O O Hf O Hf Hf Hf O O Hf Hf O Hf O O O Hf O Hf O O O O O Hf Hf O O Hf O Hf O O O O O O Hf Hf O O Hf O O O O O Hf O Hf O O O Hf O Hf O O O Hf Hf O O Hf O O O O O O O O O O Yb Yb O O Mg Mg Yb O Yb Yb O Yb O", "tags": "0111101011101010110111000111001100110100100001010011111111011110001000012122112121212112222112111121222122111121111221221211222222122112121121211111111111111111111", "positions_angstrom": [[6.169, 8.598, 8.507], [0.497, 9.468, 12.281], [9.349, 2.968, 9.94], [10.388, 8.564, 11.145], [8.938, 3.283, 11.518], [3.147, 6.063, 6.748], [4.584, 5.785, 12.847], [7.966, 6.501, 6.004], [6.726, 10.156, 10.771], [9.107, 4.738, 15.248], [8.509, 1.969, 12.398], [3.481, 0.656, 8.167], [10.429, 3.806, 12.004], [1.668, 5.991, 7.438], [4.18, 9.617, 11.626], [1.436, 3.488, 6.138], [3.228, 1.529, 12.017], [3.945, 0.248, 12.779], [7.749, 8.847, 8.698], [4.237, 3.782, 11.329], [4.994, 1.439, 10.13], [7.229, 8.956, 15.181], [9.06, 3.06, 6.484], [9.16, 4.525, 7.129], [2.323, 1.757, 8.355], [6.128, 8.289, 14.194], [5.754, 10.243, 19.151], [0.184, 7.142, 9.292], [2.502, 4.258, 5.125], [5.231, 5.897, 5.348], [8.125, 9.735, 10.026], [7.729, 4.399, 11.817], [0.892, 1.212, 8.877], [1.892, 6.64, 8.917], [5.634, 9.041, 11.248], [0.757, 3.751, 13.383], [6.396, 6.218, 6.492], [1.954, 9.682, 15.054], [6.425, 4.864, 7.429], [9.197, 1.808, 7.518], [9.055, 6.309, 15.754], [5.918, 7.503, 7.347], [6.14, 3.351, 6.852], [2.119, 2.193, 6.803], [5.834, 2.175, 7.921], [2.801, 2.755, 9.537], [3.899, 4.96, 5.775], [5.498, 8.096, 9.922], [10.445, 3.09, 5.544], [4.702, 3.563, 6.103], [2.336, 4.222, 13.266], [6.21, 8.288, 12.579], [0.023, 6.894, 10.922], [10.468, 4.82, 14.342], [5.372, 0.552, 13.465], [3.807, 2.345, 10.739], [0.472, 10.3, 15.118], [9.052, 0.489, 9.709], [7.493, 2.953, 5.969], [4.984, 3.569, 13.825], [9.441, 3.831, 16.515], [0.271, 8.768, 9.508], [2.822, 10.283, 13.835], [9.209, 6.753, 8.335], [0.376, 6.528, 6.517], [5.028, 0.92, 8.586], [8.779, 8.845, 11.211], [9.854, 1.72, 9.0], [5.696, 10.062, 8.086], [9.309, 6.097, 6.887], [1.32, 4.409, 7.498], [3.871, 4.35, 12.791], [7.42, 10.066, 22.057], [8.135, 8.333, 17.983], [2.167, 2.33, 23.822], [5.671, 3.702, 22.347], [6.548, 6.678, 14.498], [5.747, 8.817, 19.988], [3.922, 6.285, 23.45], [7.17, 0.227, 18.545], [2.17, 3.7, 22.349], [7.532, 7.255, 19.683], [9.17, 8.952, 22.35], [9.191, 0.909, 19.962], [5.673, 5.14, 23.873], [2.129, 9.762, 18.286], [0.263, 7.347, 19.78], [7.419, 7.54, 21.866], [0.422, 6.287, 23.45], [0.417, 7.539, 21.865], [9.17, 7.581, 23.823], [0.371, 0.489, 18.025], [0.464, 1.814, 19.776], [5.672, 10.39, 23.873], [4.12, 3.126, 15.908], [9.125, 6.081, 20.027], [7.632, 5.797, 18.03], [4.471, 10.401, 18.194], [2.167, 7.58, 23.825], [0.489, 8.416, 18.054], [2.169, 8.951, 22.351], [7.422, 6.287, 23.449], [3.915, 7.539, 21.866], [3.442, 5.576, 18.969], [0.42, 1.037, 23.447], [0.42, 10.064, 22.059], [9.152, 4.475, 18.568], [5.792, 6.276, 19.971], [2.158, 2.949, 16.318], [2.178, 5.604, 16.448], [0.416, 2.288, 21.863], [4.885, 4.872, 16.315], [7.725, 4.164, 14.558], [2.085, 4.311, 18.007], [7.459, 1.965, 19.81], [9.17, 10.39, 23.873], [3.914, 2.288, 21.864], [6.479, 5.104, 13.233], [0.422, 4.816, 22.06], [2.171, 10.389, 23.874], [0.371, 3.121, 18.283], [5.668, 2.332, 23.818], [2.202, 3.348, 20.138], [4.046, 7.322, 19.584], [2.173, 5.139, 23.875], [3.921, 1.038, 23.448], [9.168, 2.332, 23.819], [3.921, 4.815, 22.06], [5.668, 7.581, 23.821], [9.171, 3.702, 22.347], [7.443, 3.268, 18.335], [7.421, 1.038, 23.446], [3.92, 10.064, 22.06], [9.182, 3.389, 20.257], [4.0, 3.113, 18.043], [5.67, 8.952, 22.349], [3.911, 2.131, 19.808], [7.416, 2.291, 21.863], [5.577, 3.422, 20.228], [7.352, 7.324, 16.525], [9.172, 5.14, 23.873], [9.233, 8.642, 20.228], [7.421, 4.817, 22.057], [2.163, 8.421, 20.152], [2.701, 10.33, 16.381], [0.662, 2.268, 13.998], [3.211, 8.051, 17.869], [5.413, 1.661, 15.903], [1.946, 8.069, 15.242], [5.593, 7.22, 17.42], [0.597, 6.947, 16.434], [9.982, 0.579, 13.366], [4.722, 8.587, 14.944], [8.766, 1.222, 15.078], [9.125, 9.935, 18.607], [4.705, 10.319, 16.114], [5.674, 4.735, 18.435], [5.575, 0.92, 20.266], [6.95, 1.81, 14.302], [0.151, 1.837, 16.219], [0.49, 5.74, 18.409], [3.872, 6.917, 16.134], [2.308, 0.762, 19.708]]}, "structure_after_r2SCAN": {"cell_angstrom": [10.5, 10.5, 29.0], "elements": "Si O O Si Si O O O O Si O O O Si O Si O Si O O O O Si O Si Si Si Si O O Si O O O Si Si Si Si O O O O Si O O O Si O O O O O O O O Si O O O O O O O O O Si O Si O Si O Si O O O Hf O O Hf O Hf Hf Hf O O Hf Hf O Hf O O O Hf O Hf O O O O O Hf Hf O O Hf O Hf O O O O O O Hf Hf O O Hf O O O O O Hf O Hf O O O Hf O Hf O O O Hf Hf O O Hf O O O O O O O O O O Yb Yb O O Mg Mg Yb O Yb Yb O Yb O", "tags": "0111101011101010110111000111001100110100100001010011111111011110001000012122112121212112222112111121222122111121111221221211222222122112121121211111111111111111111", "positions_angstrom": [[6.169, 8.598, 8.507], [0.651, 9.41, 12.255], [9.466, 2.996, 9.932], [10.459, 8.547, 11.132], [9.237, 3.304, 11.534], [3.147, 6.063, 6.748], [4.982, 5.806, 12.759], [7.966, 6.501, 6.004], [6.794, 10.15, 10.762], [9.525, 4.759, 15.192], [8.856, 1.984, 12.429], [3.481, 0.656, 8.167], [10.778, 3.754, 11.931], [1.668, 5.991, 7.438], [4.335, 9.622, 11.684], [1.436, 3.488, 6.138], [3.401, 1.586, 12.043], [4.234, 0.341, 12.763], [7.749, 8.847, 8.698], [4.462, 3.803, 11.226], [5.044, 1.409, 10.123], [7.7, 8.928, 15.098], [9.06, 3.06, 6.484], [9.16, 4.525, 7.129], [2.323, 1.757, 8.355], [6.51, 8.304, 14.186], [6.331, 10.18, 19.112], [0.192, 7.131, 9.28], [2.502, 4.258, 5.125], [5.231, 5.897, 5.348], [8.176, 9.725, 10.018], [8.067, 4.434, 11.868], [0.892, 1.212, 8.877], [1.892, 6.64, 8.917], [5.754, 9.007, 11.268], [1.129, 3.78, 13.307], [6.396, 6.218, 6.492], [2.386, 9.692, 15.096], [6.425, 4.864, 7.429], [9.197, 1.808, 7.518], [9.482, 6.334, 15.683], [5.918, 7.503, 7.347], [6.14, 3.351, 6.852], [2.119, 2.193, 6.803], [5.834, 2.175, 7.921], [2.843, 2.744, 9.545], [3.899, 4.96, 5.775], [5.546, 8.076, 9.938], [10.445, 3.09, 5.544], [4.702, 3.563, 6.103], [2.682, 4.296, 13.173], [6.428, 8.28, 12.574], [0.035, 6.876, 10.91], [10.837, 4.879, 14.225], [5.695, 0.688, 13.335], [3.906, 2.379, 10.718], [0.908, 10.331, 15.138], [9.065, 0.498, 9.698], [7.493, 2.953, 5.969], [5.321, 3.605, 13.752], [9.988, 3.873, 16.441], [0.309, 8.756, 9.49], [3.183, 10.358, 13.877], [9.209, 6.753, 8.335], [0.376, 6.528, 6.517], [5.028, 0.92, 8.586], [8.864, 8.866, 11.207], [9.854, 1.72, 9.0], [5.696, 10.062, 8.086], [9.309, 6.097, 6.887], [1.32, 4.409, 7.498], [4.218, 4.396, 12.701], [8.008, 9.939, 21.967], [8.647, 8.281, 17.93], [2.755, 2.204, 23.733], [6.259, 3.575, 22.258], [6.848, 6.68, 14.534], [6.33, 8.738, 19.916], [4.51, 6.159, 23.36], [7.73, 0.176, 18.472], [2.758, 3.574, 22.26], [8.085, 7.159, 19.613], [9.758, 8.825, 22.26], [9.75, 0.822, 19.918], [6.261, 5.014, 23.784], [2.628, 9.685, 18.287], [0.826, 7.248, 19.714], [8.007, 7.413, 21.776], [1.01, 6.16, 23.36], [1.006, 7.412, 21.776], [9.758, 7.455, 23.733], [0.907, 0.436, 18.001], [1.01, 1.746, 19.702], [6.26, 10.264, 23.783], [4.601, 3.109, 15.841], [9.678, 5.989, 19.933], [8.161, 5.739, 17.943], [5.016, 10.405, 18.2], [2.756, 7.454, 23.735], [1.012, 8.34, 18.013], [2.758, 8.824, 22.262], [8.01, 6.16, 23.359], [4.503, 7.412, 21.777], [3.998, 5.522, 18.875], [1.009, 0.911, 23.358], [1.008, 9.938, 21.97], [9.696, 4.414, 18.506], [6.36, 6.183, 19.902], [2.657, 2.926, 16.271], [2.708, 5.567, 16.393], [1.005, 2.162, 21.774], [5.421, 4.822, 16.254], [8.108, 4.18, 14.584], [2.627, 4.256, 17.956], [8.033, 1.882, 19.74], [9.758, 10.263, 23.784], [4.502, 2.162, 21.774], [6.82, 5.117, 13.271], [1.01, 4.689, 21.97], [2.759, 10.263, 23.784], [0.899, 3.067, 18.213], [6.256, 2.205, 23.729], [2.782, 3.258, 20.05], [4.641, 7.245, 19.48], [2.761, 5.012, 23.785], [4.509, 0.911, 23.358], [9.756, 2.205, 23.729], [4.509, 4.688, 21.97], [6.256, 7.455, 23.732], [9.759, 3.576, 22.258], [8.032, 3.201, 18.276], [8.009, 0.912, 23.356], [4.508, 9.938, 21.97], [9.766, 3.297, 20.181], [4.529, 3.041, 17.971], [6.258, 8.826, 22.259], [4.484, 2.017, 19.719], [8.004, 2.164, 21.773], [6.145, 3.308, 20.135], [7.818, 7.308, 16.493], [9.76, 5.014, 23.784], [9.806, 8.533, 20.16], [8.009, 4.691, 21.968], [2.724, 8.328, 20.09], [3.166, 10.312, 16.412], [1.058, 2.329, 13.998], [3.745, 8.031, 17.815], [5.879, 1.648, 15.834], [2.39, 8.075, 15.247], [6.087, 7.18, 17.445], [1.087, 6.865, 16.373], [10.403, 0.603, 13.387], [5.155, 8.654, 15.003], [9.203, 1.255, 15.05], [9.692, 9.845, 18.563], [5.153, 10.332, 16.161], [6.226, 4.644, 18.368], [6.171, 0.835, 20.245], [7.396, 1.799, 14.243], [0.636, 1.847, 16.202], [1.048, 5.668, 18.351], [4.389, 6.884, 16.113], [2.853, 0.689, 19.675]]}, "run_times": ["melt and quench of 2 cells with the learned potential PET-MAD, 64 runs (163 atoms): 2,110 to 5,695 s each on 4 vCPUs (AMD EPYC, Intel Xeon).", "r²SCAN relaxation in VASP, 128 runs (163 atoms): 940 to 15,876 s each on 16 vCPUs (AMD EPYC, Intel Xeon).", "HSE06 single point in VASP, 4 runs (163 atoms): 1,570 to 2,206 s each on 16 vCPUs (AMD EPYC)."]}